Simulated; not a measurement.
{"formula": "TaSe3", "space_group": "P2_1/m", "property": "surface energy and work function", "of": {"face": "(0 0 1)", "termination": "Se, with Se at 0.47 Å and Se at 0.71 Å beneath it as cut"}, "method": {"name": "r²SCAN+rVV10 on a slab", "program": "dft", "known_error": "In our r²SCAN tests, work functions were 0.2 eV too low on average and up to 0.7 (37 faces of 16 crystals), and five elements' mean surface energies within 21% of measurement; compounds' are untested."}, "notes": ["The surface stress is rough: in our test on one face of a metal, it went from 0.8 to 1.9 N/m with the mesh and the thickness.", "Layers, chains or molecules can stay where the learned potential left them, with forces under the limit, so the outer atoms' moves are unsure.", "The cut breaks 5.8 Ta–Se (2.82 Å) bonds per nm², for the two new faces together.", "The slab is bare and stoichiometric. A learned potential (PET-OMat) chose its cut and starting positions, from which r²SCAN+rVV10 relaxed it. A reconstruction may have been missed, and no other thickness was tried.", "The values leave out spin–orbit coupling."], "caution": "The crystal's structure or ground state is in some doubt; see the notes after the results.", "values": {"surface_energy_J_per_m2": 0.28, "work_function_eV": 5.52, "tensile_surface_stress_averaged_over_directions_N_per_m": 0.6, "outer_atoms_move_out_from_slab_middle_A": {"Se": 0.1}}, "structure": {"cell": {"a": 9.895, "b": 3.51, "c": 10.503, "beta": 106.57}, "sites": [["Ta", "2e", 0.048, 0.25, 0.3288], ["Ta", "2e", 0.3746, 0.25, 0.8072], ["Se", "2e", 0.119, 0.25, 0.601], ["Se", "2e", 0.4253, 0.25, 0.0852], ["Se", "2e", 0.5795, 0.25, 0.3632], ["Se", "2e", 0.7425, 0.25, 0.6132], ["Se", "2e", 0.798, 0.25, 0.1319], ["Se", "2e", 0.9218, 0.25, 0.8447]], "relaxed_in": "r²SCAN+rVV10", "starting_structure": "a calculated one from the Materials Project", "slab": {"atoms": 32, "thickness_A": 20.1, "surface_cell": {"a": 3.51, "b": 9.89, "gamma": 90.0}}}, "ground_state": {"method": "r²SCAN+rVV10", "program": "dft", "energy_above_hull_meV_per_atom": 0, "magnetic_order": "none"}, "notes_on_the_results": {"notes": ["The remaining notes are on the crystal's structure and ground state.", "The ground state's bands, in r²SCAN+rVV10, touch or overlap only slightly, and that functional can close a real gap."]}, "run_times": {"this_property": ["The learned potential PET-OMat, first guess at the structure, which DFT may not use (16 atoms): 13 s on 4 vCPUs (AMD EPYC).", "The learned potential PET-OMat, screening and relaxations of candidate slabs, 3 runs (at most 112 atoms): from 49 s (1 face) to 4.3 min (14 faces) on 16 vCPUs (AMD EPYC), summing to 6.2 min.", "r²SCAN+rVV10 relaxation in a fixed cell, 3 runs (32 atoms, cell with vacuum): from 35 s (33 k-points, 4 steps) to 58 s (44 k-points, 7 steps) on 16 vCPUs (AMD EPYC), summing to 2.4 min.", "r²SCAN+rVV10 single point, 6 runs: from 30 s (16 atoms, 672 k-points) to 53 s (32 atoms, 96 k-points, cell with vacuum) on 16 vCPUs (AMD EPYC), summing to 4.0 min.", "Together these used 3.4 vCPU-hours.", "These runs were for 3 cuts of its faces together."]}}